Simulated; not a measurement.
{"formula": "GdAgSe2", "space_group": "I4_1md", "property": "Bader charges", "method": {"name": "r²SCAN+rVV10, with Bader's analysis of the density", "program": "our DFT code", "known_error": "In our tests on over 100 crystals, our DFT code's and VASP's mean charges of an element differed by 0.01 e in the median, and by about 0.3 e at most, in perchlorates, where our DFT code's match a calculation with all the electrons."}, "notes": ["A Bader charge is not an oxidation state: in a salt it's usually smaller, and in an alloy it also counts how the atoms share the space.", "Our own script averages the atoms' charges, and gives any maximum of the density on a bond between two like atoms of a non-metal or metalloid to those atoms.", "The remaining notes are on the crystal's structure and ground state.", "r²SCAN+rVV10 can choose the wrong magnetic order, or give one to a crystal that really has none."], "caution": "The crystal's structure or ground state is in some doubt; see the notes after the results.", "values": {"mean_charges_e": {"Ag": 0.39, "Gd": 1.87, "Se": -1.13}, "mean_basin_volumes_Å3": {"Ag": 20.9, "Gd": 17.1, "Se": 30.2}}, "structure": {"cell": {"a": 5.7, "c": 12.107}, "sites": [["Ag", "4a", 0, 0, 0], ["Gd", "4a", 0, 0, 0.4749], ["Se", "4a", 0, 0, 0.2359], ["Se", "4a", 0, 0, 0.712]], "relaxed_in": "r²SCAN+rVV10", "starting_structure": "a calculated one from the Materials Project"}, "ground_state": {"method": "r²SCAN+rVV10", "program": "our DFT code", "energy_above_hull_meV_per_atom": 38, "magnetic_order": "antiferromagnetic"}, "notes_on_the_results": {"notes": ["The remaining notes are on the crystal's structure and ground state.", "The crystal lies 38 meV per atom above another structure of this formula, one from Alexandria in space group P-42_1m.", "At its size, the gap in r²SCAN+rVV10 is typically 20 to 40% too narrow, by our tests, and can be under half the real one."]}, "run_times": {"this_property": ["Our DFT code, r²SCAN+rVV10 single point with Bader charges (16 atoms, 128 k-points, spin-polarised): 2.0 min on 16 vCPUs (AMD EPYC)."]}}